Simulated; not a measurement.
{"formula": "Hf5Zn3", "space_group": "P4/mmm", "property": "relaxed structure and formation energy", "method": {"name": "r²SCAN", "program": "dft", "known_error": "On alloys and other crystals with few anions or none in our tests, it missed measured formation enthalpies by 0.05 eV per atom and volumes by 1.5% on average. Its competing phases and elements may have used any of our builds. Put on one zero, their energies agreed within 0.13 meV per atom in nine of ten, but about one magnetic run in fifty ended in another state."}, "notes": ["A learned potential took the relaxation's first steps, and DFT finished it. No distortion of lower symmetry was looked for, except any that an order of spins or orbitals brings, so the crystal may be unstable against one.", "The values with spin–orbit coupling rest on a further run, with no atom moved. All the others leave it out.", "The hull is built from a list of measured and predicted phases of these elements, in the same method. Most of those were relaxed by a learned potential and then loosely by DFT, which in a few left the potential's cell as it was.", "In our tests the cohesive energies of 22 transition metals missed by 0.4 eV per atom on average, and a compound carries its elements' errors in proportion.", "The states at the Fermi level are averaged over about 0.1 eV.", "A label such as Hf1 counts that element's sites, in the structure's order.", "The formation energy is relative to hcp Hf and hcp Zn.", "Our list of phases has no other structure of this formula, so none was compared."], "structure": {"cell": {"a": 3.228, "c": 14.621}, "sites": [["Hf", "1a", 0, 0, 0], ["Hf", "2g", 0, 0, 0.238], ["Hf", "2h", 0.5, 0.5, 0.3782], ["Zn", "1b", 0, 0, 0.5], ["Zn", "2h", 0.5, 0.5, 0.1169]], "relaxed_in": "r²SCAN", "before_relaxation": {"source": "a calculated one from the Alexandria database", "space_group": "P4/mmm", "cell": {"a": 3.229, "c": 14.854}, "sites": [["Hf", "1a", 0, 0, 0], ["Hf", "2g", 0, 0, 0.2393], ["Hf", "2h", 0.5, 0.5, 0.3781], ["Zn", "1b", 0, 0, 0.5], ["Zn", "2h", 0.5, 0.5, 0.1177]]}}, "values": {"formation_energy_eV_per_atom": -0.211, "energy_above_hull_meV_per_atom": 2, "cohesive_energy_eV_per_atom": 4.74, "band_gap_eV": 0.0, "states_at_fermi_level_per_eV_per_atom": 0.58, "unenhanced_sommerfeld_coefficient_mJ_per_K2_per_mol_of_atoms": 1.37, "density_g_per_cm3": 11.86, "volume_Å3_per_atom": 19.05, "magnetic_order": "none", "formation_energy_with_spin_orbit_eV_per_atom": -0.212, "band_gap_with_spin_orbit_eV": 0.0, "states_at_fermi_level_with_spin_orbit_per_eV_per_atom": 0.59, "dimensions_of_bonding": 3, "is_polar": false, "nearest_neighbours_Å": {"Hf–Zn": 2.85}, "neighbours": {"Hf1": "8 Zn at 2.85 Å and 6 Hf (4 at 3.23 and 2 at 3.48 Å)", "Hf2": "4 Zn at 2.89 Å and 9 Hf (4 at 3.07, 4 at 3.23 and 1 at 3.48 Å)", "Hf3": "4 Zn at 2.89 Å and 9 Hf (4 at 3.07, 4 at 3.23 and 1 at 3.56 Å)", "Zn1": "8 Hf at 2.89 Å and 4 Zn at 3.23 Å", "Zn2": "8 Hf (4 at 2.85 and 4 at 2.89 Å) and 4 Zn at 3.23 Å"}, "lowest_mixture_of_other_formulas": [{"formula": "Hf2Zn", "space_group": "I4/mmm", "share_of_atoms": 0.797, "formation_energy_eV_per_atom": -0.202, "structure_is_from": "the Materials Project"}, {"formula": "Hf6Zn7", "space_group": "R-3m", "share_of_atoms": 0.203, "formation_energy_eV_per_atom": -0.256, "structure_is_from": "OQMD"}], "energy_above_that_mixture_meV_per_atom": 2}, "notes_on_the_results": {"notes": ["The relaxed crystal is itself among the listed phases, one from Alexandria.", "No lower state came from starting with parallel spins."]}, "run_times": {"relaxation_and_ground_state": ["The learned potential PET-MAD, first guess at the structure, which DFT may not use (8 atoms): 13 s on 4 vCPUs (Intel Xeon).", "r²SCAN single point, 5 runs (8 atoms): from 11 s (256 k-points, light settings) to 20 s (576 k-points) on 4 vCPUs (AMD EPYC), summing to 79 s.", "r²SCAN relaxation (8 atoms, 256 k-points, 6 steps): 26 s on 4 vCPUs (AMD EPYC).", "r²SCAN single point with band energies (8 atoms, 288 k-points, bands at 162 k-points): 30 s on 4 vCPUs (AMD EPYC).", "r²SCAN single point with density of states (8 atoms, 162 k-points, 1,296-point k-mesh for the density of states): 21 s on 4 vCPUs (AMD EPYC).", "r²SCAN+SOC single point with density of states (8 atoms, 162 k-points, 1,296-point k-mesh for the density of states): 31 s on 16 vCPUs (AMD EPYC).", "Together these used 20 vCPU-minutes."]}}